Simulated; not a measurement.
{"material": "amorphous Si₇₆Mg₂₄ oxide", "family": "silicate glasses and oxynitrides", "design": {"base": "Si", "second": "Mg", "second_percent": 24, "third": null, "third_percent": 0, "fourth": null, "fourth_percent": 0, "nitrogen": 0}, "nominal_atomic_percent": {"Mg": 8.7, "O": 63.77, "Si": 27.54}, "method": "One cell of this glass, which learned potentials quenched from the melt and DFT then relaxed. One cell's values scatter about the glass's. Springs kept the hot anions from pairing. So fast a quench leaves more disorder than a real glass has, and the composition may really crystallise or unmix. VASP then calculated the cells in r²SCAN+rVV10 at one k-point, without spin. A cell counts as relaxed if no force is over 0.15 eV/Å. A learned potential proposes how the ions follow a strain or a field, and directions in which it slides are pinned. That can leave one cell's modulus a fifth too high. The moduli are Voigt's averages, an upper bound. Neighbours are counted within 1.32 times the cation's usual distance to its three nearest anions, and their means are over the cations. The mean bond length averages each kind of bond's median. The formation energy is from the elements' crystals and molecules, whose runs had their own cutoff and k-meshes, with no correction. The electrons' responses are plain r²SCAN's. The spectrum is of independent electrons on a finer mesh, with the empty bands raised by HSE06's shift. Tauc's line is fitted where α is 30,000 to 200,000 per cm, and no gap is given where it ends well below the cells' lowest transitions. The index is at 633 nm, from ε∞ in a finite field, with that spectrum's dispersion.", "check_against_measurements": {"summary": "Against measurements on dense films and bulk glasses of oxides and oxynitrides, this method's mean error, and its root-mean-square error in a change, were: density 1% low and 5% (45 cases); Young's modulus 18% low and 21% (29 cases); index 1% high and 3% (34 cases); dielectric constant κ 3% low and 37% (76 cases); Tauc gap 13% low and 23% (31 cases, and 1 with no value). Over amorphous materials of all sorts, they were 1% high and 2% for 50 bond lengths, and 1% high and 13% for 53 coordination numbers. No formation energy or thermal conductivity was compared.", "properties": {"density": {"bar": "met", "least_change_taken_as_resolved": "12%"}, "Young's modulus": {"bar": "missed, with an error in a change of 21% (23% among films), against a bar of 11% and 64% for predicting no change", "least_change_taken_as_resolved": "26%"}, "refractive index": {"bar": "missed, with an error in a change of 4.1% among films, against a bar of 3.5% and 19% for predicting no change", "least_change_taken_as_resolved": "7%"}, "dielectric constant κ": {"bar": "missed, with an error in a change of 37% (45% among films), against a bar of 15% and 90% for predicting no change", "least_change_taken_as_resolved": "45%"}, "Tauc gap": {"bar": "missed, with an error in a change of 23%, against a bar of 9% and 39% for predicting no change", "least_change_taken_as_resolved": "26%"}, "mean bond length": {"bar": "missed, with an error in a change of 2.7% among films, against a bar of 2% and 22% for predicting no change", "least_change_taken_as_resolved": "4%"}, "mean coordination number": {"bar": "missed, with an error in a change of 13% (15% among films), against a bar of 10% and 69% for predicting no change", "least_change_taken_as_resolved": "17%"}}}, "atoms_in_the_cell": {"Mg": 9, "O": 65, "Si": 28}, "density_g_per_cm3": 2.429, "youngs_modulus_gpa": 86.378, "mean_coordination": 4.189, "mean_bond_length_angstrom": 1.737, "formation_energy_ev_per_atom": -2.981, "static_dielectric_constant": 4.621, "refractive_index": 1.509, "tauc_gap_ev": 6.697, "bulk_modulus_gpa": 54.49, "shear_modulus_gpa": 34.948, "electronic_dielectric_constant": 2.252, "hse06_gap_between_levels_at_gamma_ev": 5.919, "failures": [], "structure_from_the_learned_potential": {"cubic_cell_side_angstrom": 11.196, "positions_angstrom": {"Mg": [[5.508, 5.119, 5.533], [1.472, 8.162, 7.417], [8.053, 5.03, 7.09], [11.079, 5.134, 6.432], [1.512, 8.627, 1.943], [4.579, 2.977, 3.558], [0.911, 1.535, 6.198], [3.711, 8.554, 4.902], [1.193, 7.918, 10.258]], "O": [[10.235, 0.864, 2.447], [2.202, 8.049, 3.817], [3.316, 8.599, 6.872], [9.855, 6.549, 1.225], [0.811, 6.758, 5.779], [6.98, 6.573, 1.51], [3.02, 5.147, 10.317], [5.893, 8.112, 7.831], [0.782, 0.501, 9.847], [9.542, 0.542, 11.184], [1.033, 0.972, 4.187], [4.152, 6.529, 8.431], [9.737, 5.935, 7.761], [9.362, 4.111, 5.982], [10.536, 2.873, 4.085], [9.599, 0.346, 8.664], [8.951, 6.102, 3.701], [9.086, 7.966, 5.543], [1.536, 6.583, 8.664], [0.047, 5.036, 2.788], [5.159, 1.895, 8.171], [5.693, 4.408, 2.794], [0.187, 9.204, 5.293], [8.882, 4.731, 10.396], [7.658, 10.591, 3.706], [3.878, 3.921, 5.206], [8.253, 7.987, 8.696], [10.369, 7.351, 9.994], [2.411, 4.773, 1.618], [9.118, 10.418, 6.379], [1.01, 2.666, 2.116], [6.493, 3.758, 6.735], [2.952, 4.419, 7.741], [7.251, 6.057, 5.677], [5.209, 9.867, 4.042], [2.237, 7.257, 0.596], [10.554, 8.468, 7.619], [7.223, 3.193, 9.141], [2.891, 1.998, 6.703], [10.034, 1.631, 6.322], [3.035, 10.491, 4.763], [1.888, 10.503, 2.257], [4.803, 0.362, 6.162], [0.904, 11.172, 7.266], [6.364, 9.154, 1.744], [0.192, 4.398, 0.221], [6.397, 4.443, 0.161], [1.618, 9.321, 9.05], [8.51, 8.55, 0.44], [5.82, 1.242, 3.956], [1.168, 3.635, 6.029], [4.67, 6.878, 5.738], [8.173, 1.995, 4.523], [3.203, 0.186, 8.529], [10.371, 2.605, 9.784], [7.065, 8.006, 3.939], [0.056, 8.775, 0.617], [6.279, 7.912, 10.505], [11.038, 7.598, 3.273], [4.552, 6.089, 1.08], [9.397, 2.941, 1.018], [7.613, 1.346, 7.281], [6.94, 5.793, 9.004], [3.557, 1.177, 3.528], [7.696, 1.267, 1.977]], "Si": [[9.176, 1.362, 1.32], [1.622, 10.871, 8.654], [7.008, 8.02, 0.764], [0.814, 7.823, 4.584], [10.021, 9.097, 6.187], [4.559, 0.164, 4.557], [7.302, 4.538, 10.036], [10.441, 0.969, 9.883], [8.066, 7.016, 4.731], [9.058, 0.615, 7.195], [2.84, 5.651, 8.789], [10.231, 6.289, 2.755], [9.978, 7.893, 0.319], [0.905, 4.231, 1.677], [6.616, 9.404, 3.332], [9.427, 2.732, 5.231], [2.754, 3.62, 6.347], [3.048, 5.875, 0.577], [4.482, 7.541, 7.202], [6.584, 2.539, 7.77], [0.101, 1.834, 3.154], [5.913, 5.311, 1.485], [9.72, 7.344, 8.499], [6.762, 7.467, 9.022], [4.012, 1.029, 7.428], [10.016, 3.705, 10.915], [7.375, 0.991, 3.554], [2.28, 0.071, 3.547]]}}, "structure_relaxed_by_dft": {"cubic_cell_side_angstrom": 11.181, "positions_angstrom": {"Mg": [[5.5, 5.109, 5.51], [1.468, 8.135, 7.414], [8.036, 5.022, 7.087], [11.056, 5.135, 6.424], [1.524, 8.627, 1.931], [4.57, 2.973, 3.556], [0.908, 1.533, 6.2], [3.707, 8.538, 4.884], [1.198, 7.898, 10.255]], "O": [[10.202, 0.855, 2.456], [2.199, 8.039, 3.797], [3.301, 8.59, 6.856], [9.846, 6.535, 1.216], [0.816, 6.761, 5.782], [6.989, 6.57, 1.506], [3.058, 5.14, 10.314], [5.881, 8.115, 7.81], [0.778, 0.491, 9.84], [9.523, 0.544, 11.168], [1.024, 0.972, 4.193], [4.15, 6.518, 8.406], [9.72, 5.929, 7.751], [9.344, 4.11, 5.984], [10.52, 2.878, 4.077], [9.582, 0.344, 8.648], [8.928, 6.073, 3.693], [9.084, 7.943, 5.529], [1.537, 6.559, 8.669], [0.054, 5.022, 2.784], [5.147, 1.895, 8.172], [5.709, 4.401, 2.809], [0.185, 9.203, 5.265], [8.874, 4.738, 10.377], [7.656, 10.579, 3.703], [3.868, 3.918, 5.197], [8.242, 7.991, 8.68], [10.359, 7.347, 9.979], [2.423, 4.757, 1.623], [9.091, 10.399, 6.36], [1.001, 2.648, 2.104], [6.474, 3.751, 6.716], [2.956, 4.394, 7.746], [7.234, 6.052, 5.683], [5.202, 9.853, 4.04], [2.248, 7.246, 0.605], [10.543, 8.462, 7.602], [7.222, 3.2, 9.12], [2.886, 1.99, 6.691], [10.02, 1.628, 6.311], [3.029, 10.476, 4.762], [1.888, 10.498, 2.254], [4.804, 0.356, 6.164], [0.895, 11.147, 7.256], [6.348, 9.151, 1.741], [0.206, 4.396, 0.213], [6.388, 4.442, 0.16], [1.616, 9.293, 9.039], [8.503, 8.548, 0.44], [5.807, 1.238, 3.951], [1.155, 3.632, 6.035], [4.661, 6.872, 5.715], [8.156, 2.001, 4.517], [3.194, 0.183, 8.527], [10.36, 2.604, 9.763], [7.063, 7.994, 3.929], [0.066, 8.762, 0.621], [6.263, 7.909, 10.488], [11.009, 7.576, 3.276], [4.56, 6.094, 1.111], [9.393, 2.943, 1.018], [7.595, 1.342, 7.265], [6.929, 5.795, 8.986], [3.546, 1.188, 3.534], [7.67, 1.274, 1.969]], "Si": [[9.153, 1.364, 1.318], [1.615, 10.845, 8.648], [6.997, 8.018, 0.759], [0.813, 7.814, 4.571], [10.008, 9.088, 6.167], [4.551, 0.165, 4.557], [7.293, 4.542, 10.021], [10.423, 0.965, 9.867], [8.055, 6.997, 4.724], [9.038, 0.611, 7.179], [2.848, 5.633, 8.785], [10.211, 6.267, 2.748], [9.969, 7.886, 0.321], [0.914, 4.217, 1.672], [6.61, 9.392, 3.329], [9.412, 2.736, 5.223], [2.746, 3.614, 6.342], [3.064, 5.865, 0.593], [4.475, 7.537, 7.182], [6.572, 2.536, 7.757], [0.092, 1.826, 3.152], [5.925, 5.307, 1.496], [9.706, 7.342, 8.486], [6.75, 7.47, 9.002], [4.006, 1.024, 7.426], [10.007, 3.71, 10.895], [7.362, 0.995, 3.548], [2.274, 0.079, 3.549]]}}, "run_times": ["melt and quench on the learned potential PET-MAD-S 1.6 (with VASP's single points, to correct its pressure), 6 runs (99 to 102 atoms): 4,690 to 7,009 s each on 4 vCPUs (AMD EPYC).", "r²SCAN+rVV10 relaxation in VASP, 6 runs (99 to 102 atoms): 214 to 910 s each on 16 vCPUs (AMD EPYC, Intel Xeon).", "r²SCAN response to a field in VASP, 4 runs (100 to 102 atoms): 671 to 860 s each on 16 vCPUs (Intel Xeon).", "r²SCAN+rVV10 force constants in VASP, 4 runs (100 to 102 atoms): 376 to 651 s each on 16 vCPUs (AMD EPYC, Intel Xeon).", "r²SCAN+rVV10 elastic constants in VASP, 6 runs (99 to 102 atoms): 599 to 1,006 s each on 16 vCPUs (AMD EPYC, Intel Xeon).", "HSE06 levels in VASP, 4 runs (100 to 102 atoms): 124 to 353 s each on 16 vCPUs (AMD EPYC, Intel Xeon).", "r²SCAN optical spectrum in VASP, 4 runs (100 to 102 atoms): 327 to 586 s each on 16 vCPUs (AMD EPYC, Intel Xeon).", "r²SCAN response to a field in VASP (again, by damped steps, as the Born charges had missed their sum rule), 3 runs (100 to 102 atoms): 1,898 to 2,215 s each on 16 vCPUs (AMD EPYC)."]}